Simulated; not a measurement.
{"formula": "Ca2CuZn2P3", "space_group": "P6_3/mmc", "property": "point defect", "of": {"defect": "Cu on Zn's site"}, "method": {"name": "HSE06 supercell at one k-point, with the atoms held where r²SCAN left them after a search in PBEsol, and corrected for its size", "program": "VASP 6.6.1, with our DFT code for the band gap and the permittivities, and pydefect 0.10.1 for the correction", "known_error": "This sort of defect wasn't checked systematically, but donors' levels deeper than 0.1 eV were 0.3 eV from measured ones on average, and anion vacancies' 0.5 eV."}, "notes": ["Charges from +1 to −3 were calculated, in a supercell of 112 atoms whose images lie 10.6 Å apart. There, at one mean-value k-point, away from Γ, VASP relaxed 15 defect structures with PBEsol, and then, with r²SCAN, the best at each charge that the defect held. A relaxation stops, often at its first step in the second functional, once it is predicted to gain under 4 meV more in the first or 8 meV in the second, and that gain is counted. One that runs out of steps may have up to 50 meV left. The size correction (after Kumagai and Oba) uses a static permittivity of 16 to 20 by axis.", "Where Cu has a partly filled d or f shell, its levels are less sure, since its structures and spins come from semilocal functionals, and a hybrid too can misplace such a shell.", "Only the nearest neighbours are listed, so longer bonds may be left out."], "caution": "Some of these results are doubtful; see the notes after them.", "values": {"host_band_gap_eV": 0.88, "stable_charges": [0, -1], "further_charges_may_be_stable": true, "transition_levels": [{"charges": "0/-1", "above_valence_band_eV": null, "below_conduction_band_eV": null}]}, "structure": {"cell": {"a": 4.015, "c": 21.465}, "sites": [["Ca", "4e", 0, 0, 0.1586], ["Cu", "2c", "1/3", "2/3", 0.25], ["Zn", "4f", "1/3", "2/3", 0.5424], ["P", "2d", "1/3", "2/3", 0.75], ["P", "4f", "1/3", "2/3", 0.0749]], "relaxed_in": "r²SCAN", "starting_structure": "a measured one from the Crystallography Open Database"}, "ground_state": {"method": "r²SCAN", "program": "our DFT code", "energy_above_hull_meV_per_atom": 0, "magnetic_order": "none"}, "notes_on_the_results": {"notes": ["VASP then ran HSE06 on two of the defect's structures and on the perfect cell, with the atoms held. Those are the states that were stable in r²SCAN or might become so, with any other spin that lay lowest in PBEsol but that neither of the two could hold, and the hybrid hasn't tested any other charge. The valence-band top is the perfect cell's highest level, moved by r²SCAN's step from its k-point to the true top, and the gap of 0.9 eV is HSE06's by our DFT code.", "As the Fermi level rises through the gap, the defect's charge goes from 0 to −1. (0/−1) isn't settled: at a charge of 0, not every starting structure settled in the search for a distortion that traps its hole. It isn't known whether the defect can turn positive.", "Counting from the valence-band top, the study from r²SCAN's energies, in the same gap, has (0/−1) not settled.", "At a charge of −1, it has 4 P at 2.38 to 2.54 Å and 3 Zn at 2.83 to 2.87 Å, where Zn had 4 P at 2.42 to 2.52 Å and 3 Zn at 2.95 Å.", "In HSE06 some of the charge is in a band at a charge of 0, so that state is left out.", "These further numbers aren't settled. A state at a charge of 0 isn't counted, since some of the charge is in a band. If it is counted, then by HSE06's own states, at 0 and −1, (0/−1) lies 0.23 eV inside the valence band. The energy of so spread a hole depends on the cell. At its one k-point, the perfect crystal's highest filled level lies 0.44 eV below the valence-band top, and the hole gains up to 0.06 eV by exchange with itself.", "The remaining notes are on the crystal's structure and ground state.", "In r²SCAN, a gap as narrow as this crystal's is often half the real one, or less."]}, "run_times": {"this_property": ["Our DFT code, r²SCAN single point (16 atoms, 72 k-points): 12 s on 4 vCPUs (AMD EPYC).", "Our DFT code, HSE06 single point with band energies (16 atoms, 98 k-points, bands at 1 k-point): 2.2 min on 16 vCPUs (AMD EPYC).", "Our DFT code, r²SCAN single point with band energies (16 atoms, 98 k-points, bands at 4 k-points): 12 s on 4 vCPUs (AMD EPYC).", "Our DFT code, r²SCAN DFPT Γ-point phonons, permittivity and Born charges with their ground state (16 atoms, 162 k-points, further k-points of its own for the field's response): 1.8 min on 16 vCPUs (AMD EPYC).", "pydefect, finite-size charge corrections, 15 runs: 2 to 4 s each on 4 vCPUs, summing to 38 s.", "Its runs, timed or not, include those on the perfect crystal, and the semilocal search for the defect's structures."]}}